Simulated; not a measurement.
{"formula": "FeV5(PO4)6", "space_group": "P1", "property": "band gap", "method": {"name": "HSE06, without phonons or spin–orbit coupling", "program": "dft", "known_error": "In our tests on 44 magnetic insulators of 3d metals, HSE06 missed the measured gap, mostly an edge of absorption, by 0.7 eV on average, and was usually too wide."}, "notes": ["The least direct gap is taken within one spin.", "HSE06 can hold up moments and open a false gap in a compound that is really a metal, as many with one d electron or a mixed valence are.", "Coordinates of k are in the reciprocal axes of the conventional cell.", "The remaining notes are on the crystal's structure and ground state.", "r²SCAN+U can choose the wrong magnetic order, or give one to a crystal that really has none.", "With a U, an order of the d orbitals can distort a crystal far more than it really does."], "caution": "The crystal's structure or ground state is in some doubt; see the notes after the results.", "structure": {"cell": {"a": 8.268, "b": 8.383, "c": 8.384, "alpha": 61.37, "beta": 61.98, "gamma": 62.05}, "sites": [["Fe", "1a", 0, 0, 0], ["V", "1a", 0.2122, 0.2126, 0.2123], ["V", "1a", 0.3541, 0.3541, 0.3526], ["V", "1a", 0.4995, 0.4944, 0.4935], ["V", "1a", 0.7109, 0.7126, 0.7127], ["V", "1a", 0.8556, 0.8536, 0.8546], ["P", "1a", 0.1056, 0.4005, 0.8075], ["P", "1a", 0.308, 0.8961, 0.6035], ["P", "1a", 0.4015, 0.81, 0.1043], ["P", "1a", 0.6063, 0.3067, 0.8975], ["P", "1a", 0.8078, 0.1021, 0.3971], ["P", "1a", 0.9011, 0.6057, 0.3091], ["O", "1a", 0.0308, 0.2464, 0.8498], ["O", "1a", 0.1023, 0.9122, 0.7579], ["O", "1a", 0.108, 0.4512, 0.2934], ["O", "1a", 0.1778, 0.3592, 0.9627], ["O", "1a", 0.2489, 0.8483, 0.0284], ["O", "1a", 0.2598, 0.4156, 0.6045], ["O", "1a", 0.2924, 0.1009, 0.4489], ["O", "1a", 0.3506, 0.7436, 0.5316], ["O", "1a", 0.3581, 0.9631, 0.1757], ["O", "1a", 0.4175, 0.6054, 0.2584], ["O", "1a", 0.4512, 0.2905, 0.1011], ["O", "1a", 0.4612, 0.8574, 0.6792], ["O", "1a", 0.5329, 0.3477, 0.743], ["O", "1a", 0.6027, 0.2562, 0.4114], ["O", "1a", 0.6079, 0.7942, 0.9509], ["O", "1a", 0.6773, 0.4627, 0.8574], ["O", "1a", 0.7496, 0.5259, 0.3509], ["O", "1a", 0.7602, 0.1039, 0.9144], ["O", "1a", 0.7932, 0.9487, 0.6006], ["O", "1a", 0.8477, 0.0292, 0.2452], ["O", "1a", 0.86, 0.6752, 0.4629], ["O", "1a", 0.9155, 0.7588, 0.1057], ["O", "1a", 0.9512, 0.6033, 0.7909], ["O", "1a", 0.9621, 0.1787, 0.3533]], "relaxed_in": "r²SCAN+U (U = 2.5 eV on Fe and 1 eV on V)", "starting_structure": "a calculated one from the Materials Project"}, "values": {"band_gap_eV": 1.97, "gap_type": "between opposite spins", "valence_top_at": "zone-boundary point k = (0, 0, 0.5)", "conduction_bottom_at": "Γ", "least_direct_gap_eV": 2.0, "least_direct_gap_at": "zone-boundary point k = (0, 0, 0.5)", "sizes_of_the_largest_moments_within_atomic_spheres_μB": {"Fe": 4.01, "V": 1.58}}, "ground_state": {"method": "r²SCAN+U", "program": "dft", "energy_above_hull_meV_per_atom": 49, "band_gap_eV": 0.43, "magnetic_order": "ferrimagnetic", "kind_of_order_is_decided_in_this_method": false}, "notes_on_the_results": {"notes": ["The valence top is in the minority spin, and the conduction bottom in the other.", "The remaining notes are on the crystal's structure and ground state.", "The crystal's relaxation began in space group R3 with 36 atoms in the primitive cell, and didn't keep that symmetry.", "The magnetic order is undecided, since the runs disagree on how the lowest states rank."]}, "run_times": {"this_property": ["HSE06 single point with band energies (36 atoms, 3×3×3 k-mesh, bands at 9 k-points, spin-polarised): 3.5 min on 32 vCPUs (AMD EPYC)."]}}